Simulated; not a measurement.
{"formula": "Ni5Cu5Zn2", "space_group": "C2/m", "property": "plasma frequency and Fermi velocity", "method": {"name": "r²SCAN", "program": "The DFT code and BoltzTraP2 26.3.1", "known_error": "In our tests on 28 metals, its plasma frequencies missed the measured ones by 13% in the median and were mostly too high, most of all in the magnets Fe and FeSn, at 1.7 and 2.6 times the measured."}, "notes": ["BoltzTraP2 interpolated the bands from 9044 irreducible k-points. The sums over the Fermi surface are at 300 K, without spin–orbit coupling. The plasma frequency is Drude's, unscreened. All electrons are taken to have one mean free path λ, which isn't calculated. Correlations that make electrons heavier are left out."], "structure": {"cell": {"a": 10.663, "b": 3.551, "c": 7.958, "beta": 116.86}, "sites": [["Ni", "2a", 0, 0, 0], ["Ni", "4i", 0.0834, 0, 0.7472], ["Ni", "4i", 0.1669, 0, 0.4998], ["Cu", "2d", 0, 0.5, 0.5], ["Cu", "4i", 0.2514, 0, 0.2555], ["Cu", "4i", 0.4148, 0, 0.7432], ["Zn", "4i", 0.3391, 0, 0.0027]], "relaxed_in": "r²SCAN", "starting_structure": "a calculated one from the Alexandria database"}, "values": {"plasma_frequency_eV": 4.64, "rms_fermi_velocity_1e5_m_per_s": 4.23, "resistivity_times_mean_free_path_1e-16_ohm_m2": 10.3, "lowest_plasma_frequency_eV": 3.72, "highest_plasma_frequency_eV": 5.19, "resistivity_times_mean_free_path_along_best_axis_1e-16_ohm_m2": 8.43, "resistivity_times_mean_free_path_along_worst_axis_1e-16_ohm_m2": 14.9}, "ground_state": {"method": "r²SCAN", "program": "dft", "energy_above_hull_meV_per_atom": 55, "magnetic_order": "none"}, "notes_on_the_results": {"notes": ["The plasma frequency is 5.19 eV at 13° from the normal to the bc plane, 4.89 along b and 3.72 at 13° from c, with a root mean square of 4.64. On their own k-mesh, these sums have 0.52 states per eV and atom at the Fermi level.", "The resistivity times λ is 8.43 × 10⁻¹⁶ Ω m² at 5° from the normal to the bc plane, 9.49 along b and 14.9 at 5° from c, with a harmonic mean of 10.3."]}, "run_times": {"this_property": ["r²SCAN single point with band energies, 24 runs (12 atoms, 400 k-points): from 13 s (bands at 144 k-points) to 33 s (bands at 754 k-points) on 16 vCPUs, summing to 9.6 min.", "BoltzTraP2, band interpolation and Boltzmann transport, 4 runs (12 atoms, 9 bands): from 6 s (144 irreducible k-points) to 43 s (2,886 irreducible k-points) on 4 vCPUs (AMD EPYC), summing to 67 s.", "BoltzTraP2, band interpolation and Boltzmann transport (12 atoms, 9 bands, 9,044 irreducible k-points): 3.9 min on 32 vCPUs (Intel Xeon).", "Together these used 4.7 vCPU-hours."]}}